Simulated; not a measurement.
{"formula": "CaSn2O4", "space_group": "Imma", "property": "Seebeck coefficient against doping and temperature", "of": {"carriers": "electrons"}, "method": {"name": "Boltzmann equation at a constant relaxation time, on HSE06's bands with spin–orbit coupling, as our own script fitted them to its levels and r²SCAN's", "program": "The DFT code and BoltzTraP2 26.3.1", "known_error": "In our only tests with gaps over 1 eV in r²SCAN, on three oxides and TiCoSb, whose gaps reach 2.2 eV, it fell short of all 14 measured coefficients, typically by a third."}, "notes": ["BoltzTraP2 interpolated the bands from 275 k-points that symmetry leaves distinct, and misses further points near the edges by about 1 meV.", "Each mass is that of one parabolic band with as many electrons and the same conductivity or Seebeck coefficient.", "The values without an axis are for grains of all orientations side by side.", "While one sign of carrier conducts, the coefficient depends on how the relaxation time changes with energy, and not on its length. The second set of values has scattering in proportion to the density of states, which in doped crystals missed measurements by more, nearly always falling short, and sometimes had the wrong sign.", "Doping only moves the Fermi level in the static crystal's bands, which is crude at 10²¹ per cm³. Phonon drag and polarons are left out, and whether the crystal can be so doped or so heated isn't calculated.", "The remaining notes are on the crystal's structure and ground state.", "The gap in r²SCAN is typically 20 to 30% too narrow, by our tests."], "caution": "The crystal's structure or ground state is in some doubt; see the notes after the results.", "values": {"net_doping_per_cm3": [1e+18, 1e+19, 1e+20, 1e+21], "seebeck_coefficient_microvolt_per_K": {"300 K": [-435, -245, -120, -46], "600 K": [-582, -388, -219, -82], "900 K": [-662, -465, -277, -111]}, "seebeck_coefficient_with_scattering_by_density_of_states_microvolt_per_K": {"300 K": [-372, -184, -26, -24], "600 K": [-470, -274, -102, -47], "900 K": [-545, -348, -167, -70]}, "seebeck_coefficient_by_axis_microvolt_per_K": {"a": {"300 K": [-432, -240, -105, -50], "600 K": [-565, -370, -202, -93], "900 K": [-653, -457, -272, -127]}, "b": {"300 K": [-441, -253, -144, -47], "600 K": [-610, -415, -243, -79], "900 K": [-679, -482, -290, -106]}, "c": {"300 K": [-436, -246, -120, -38], "600 K": [-579, -384, -213, -69], "900 K": [-652, -454, -265, -95]}}, "conductivity_over_relaxation_time_1e18_per_ohm_m_s": {"300 K": [0.049, 0.48, 4.6, 38], "600 K": [0.045, 0.45, 4.3, 36], "900 K": [0.041, 0.4, 3.9, 34]}, "conductivity_over_relaxation_time_by_axis_1e18_per_ohm_m_s": {"a": {"300 K": [0.07, 0.69, 6.2, 40], "600 K": [0.059, 0.58, 5.3, 40], "900 K": [0.05, 0.49, 4.7, 40]}, "b": {"300 K": [0.039, 0.39, 4.0, 48], "600 K": [0.041, 0.42, 4.3, 43], "900 K": [0.042, 0.42, 4.2, 39]}, "c": {"300 K": [0.037, 0.37, 3.6, 28], "600 K": [0.034, 0.34, 3.3, 25], "900 K": [0.03, 0.3, 2.9, 23]}}, "fermi_level_above_the_conduction_band_bottom_eV": {"300 K": [-0.06, 0.0, 0.11, 0.3], "600 K": [-0.2, -0.07, 0.07, 0.29], "900 K": [-0.36, -0.18, 0.01, 0.27]}, "conductivity_mass_in_electron_masses": {"300 K": [0.58, 0.58, 0.61, 0.73], "600 K": [0.63, 0.63, 0.66, 0.78], "900 K": [0.69, 0.7, 0.71, 0.83]}, "seebeck_mass_in_electron_masses": {"300 K": [0.64, 0.65, 0.97, 1.5], "600 K": [0.99, 1.0, 1.2, 1.4], "900 K": [1.2, 1.2, 1.3, 1.4]}, "highest_power_factor_over_relaxation_time_1e10_W_per_m_K2_s": {"300 K": 12, "600 K": 30, "900 K": 47}, "doping_at_that_power_factor_per_cm3": {"300 K": 4e+20, "600 K": 5e+20, "900 K": 5e+20}, "seebeck_coefficient_at_that_power_factor_microvolt_per_K": {"300 K": -86, "600 K": -129, "900 K": -154}, "with_a_coefficient_of_at_least_100_microvolt_per_K": {"highest_power_factor_over_relaxation_time_1e10_W_per_m_K2_s": {"300 K": 11}, "doping_at_that_power_factor_per_cm3": {"300 K": 3e+20}, "seebeck_coefficient_at_that_power_factor_microvolt_per_K": {"300 K": -101}}, "gap_of_these_bands_eV": 2.36}, "structure": {"cell": {"a": 6.241, "b": 7.549, "c": 9.138}, "sites": [["Ca", "4a", 0, 0, 0], ["Sn", "4c", 0.25, 0.25, 0.25], ["Sn", "4e", 0, 0.25, 0.6297], ["O", "8h", 0, 0.0687, 0.2475], ["O", "8i", 0.2452, 0.25, 0.0195]], "relaxed_in": "r²SCAN", "starting_structure": "a calculated one from the Alexandria database"}, "ground_state": {"method": "r²SCAN", "program": "dft", "energy_above_hull_meV_per_atom": 119, "magnetic_order": "none"}, "notes_on_the_results": {"notes": ["The bands are r²SCAN's, corrected by a fit to HSE06's own levels at 38 k-points. Near the edges the fit misses a point that is left out of it by about 1 meV, on average.", "The bands have a gap of 2.36 eV, against a gap of 1.84 eV in r²SCAN with spin–orbit coupling.", "Within 0.3 eV of their bottom, the conduction bands have minima at Γ (one valley) and at a point near k = (0.13, 0.5, 0.49) (4 valleys, 0.14 eV higher). Here k is in the reciprocal axes of the conventional cell. Valleys with a barrier of under 15 meV between them count as one.", "The highest power factor is sought among the dopings of 10¹⁷ to 10²¹ per cm³ that give the coefficient the carriers' own sign, and leave the Fermi level within 0.5 eV of the gap. At 300 K its coefficient is under 100 μV/K in size, so the carriers' own conduction of heat would leave a poor thermoelectric.", "The remaining notes are on the crystal's structure and ground state.", "Learned potentials relaxed some other structures of this formula and put them higher, and DFT didn't calculate them, so one may still be lower."]}, "run_times": {"this_property": ["r²SCAN+SOC single point with band energies, 5 runs (14 atoms, 45 k-points): from 7 s (bands at 8 k-points) to 44 s (bands at 111 k-points) on 16 vCPUs, summing to 2.2 min.", "Gaussian-process model of a hybrid's correction to the bands, 3 runs: 1 s each on 4 vCPUs (AMD EPYC), summing to 3 s.", "HSE06+SOC single point with band energies, 2 runs (14 atoms, 3×3×3 k-mesh, light settings): 82 s (bands at 12 k-points) and 2.4 min (bands at 18 k-points) on 16 vCPUs (AMD EPYC).", "BoltzTraP2, band interpolation and Boltzmann transport (14 atoms, 4 bands, 275 irreducible k-points): 4 s on 4 vCPUs (AMD EPYC).", "BoltzTraP2, band interpolation and search for valleys (14 atoms, 4 bands, 275 irreducible k-points): 2 s on 4 vCPUs (AMD EPYC).", "Together these used 97 vCPU-minutes."]}}